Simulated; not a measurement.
{"material": "amorphous ZrO₂ on InP", "family": "amorphous insulators on silicon, germanium and other cubic channels", "design": {"channel": "InP", "host": "Zr", "guest": null, "share": 0.3, "nitrogen": 0}, "what": "one periodic stack of amorphous ZrO₂ and InP(001), with two interfaces", "formula": "In48Zr46O104P40", "method": "A stack is periodic, with two abrupt interfaces on InP(001), and has no native oxide, interlayer, hydrogen or fixed charge. Both of the channel's faces end in In. The insulator has just enough extra anions to take the electrons of the faces' cut bonds. The insulator was melted and quenched between the faces by the learned potential PET-MAD, with every mass set to 25 u, under restraints that keep the channel whole, its back bonds free of anions, the anions apart and the film unpolarised. Then r²SCAN relaxed it for up to about eight steps at one k-point, with the channel's inner planes held, and lined up the two sides by the potentials at their atoms. The insulator's edges are medians over 6 cells of the glass alone, which PET-MAD quenched and r²SCAN relaxed. They are from PBE0 with 1/ε∞ of exact exchange, in one snapshot of PET-MAD's zero-point and 300 K vibrations. The channel's edges are HSE06's at r²SCAN's lattice, with the valence edge raised as spin–orbit coupling raises r²SCAN's. The code is our DFT code, but for the channel's lattice and spin–orbit shift and the glass's ε∞, which are VASP's.", "check_against_measurements": {"summary": "This method failed its check, against internal photoemission from one group on 12 channels and photoemission from seven groups on silicon. Between channels, a change in the insulator's conduction edge over the channel's valence edge was 0.68 eV off (root mean square), where 0.5 was allowed and predicting no change gives 0.70. A change of insulator was 0.69 eV off for electrons, against 0.64, and 0.87 for holes, against 0.92. Without silica, both were about twice as far off as predicting no change. Against internal photoemission, the conduction edges of insulators other than silica lay 0.5 eV too low on silicon, on average, and 0.5 eV too high on germanium. Barriers for holes were 0.7 eV too high on average, and Al₂O₃'s and HfO₂'s on silicon 0.9 to 2.3 eV too high. Nine of the alloy channels weren't compared, SiGe among them. The channel's gap, which the barrier for electrons subtracts, is unchecked, as are the density, the permittivity and the bonds.", "properties": {}}, "caveats": ["The potential feels no long-range field, and it sets where the ions near the interface end up, and so the interface's dipole. Melting eight pairs again in r²SCAN moved their mean barriers by up to 0.7 eV, and the standard errors leave that out.", "A stack has a gap if r²SCAN gives it over 0.3 eV at its one k-point. The others are averaged in, and the mean is unsound if they are the majority.", "By our own rule, a cell is partly crystallised if its cations' strongest Bragg peak is over half a perfect crystal's. Glassy ones have 0.15 to 0.4 of it, and some lie between.", "The hybrid's gaps of these glasses can miss those of real films by about 2 eV either way. Silica's is 9.9 eV against a measured 8.9 (Afanas'ev and Stesmans, 2000)."], "this_stack": {"electron_barrier_ev": 2.049, "hole_barrier_ev": 2.069, "r2scan_gap_at_one_k_point_ev": 1.529}, "mean_of_all_stacks": {"electron_barrier_ev": 2.071, "hole_barrier_ev": 2.048, "percent_with_a_gap": 100.0}, "partly_crystallised": false, "strongest_bragg_peak_of_the_cations": 0.248, "mean_atom_of_the_channel_faces": {"bonds_to_insulator_anions": 2.438, "bonds_to_insulator_cations": 0.188, "bonds_along_the_face": 0.0, "share_with_under_four_bonds": 0.0}, "largest_force_left_ev_angstrom": 0.039, "quench_ps": 13.8, "structure_from_learned_potential": {"lattice_angstrom": [[11.81, 0.0, 0.0], [0.0, 11.81, 0.0], [0.0, 0.0, 31.547]], "sites_fractional": [["In", 0.0043, 0.0148, 0.4775], ["In", 0.2298, 0.2392, 0.4647], ["In", 0.0273, 0.5239, 0.4722], ["In", 0.2498, 0.7409, 0.4614], ["In", 0.4685, 0.9643, 0.4738], ["In", 0.796, 0.2869, 0.4727], ["In", 0.5423, 0.5269, 0.4735], ["In", 0.7847, 0.723, 0.4743], ["P", 0.1282, 0.3816, 0.4187], ["P", 0.3781, 0.121, 0.4268], ["P", 0.1228, 0.8841, 0.4235], ["P", 0.3965, 0.624, 0.4198], ["P", 0.6375, 0.3767, 0.4263], ["P", 0.8774, 0.1278, 0.427], ["P", 0.6337, 0.8665, 0.4317], ["P", 0.8912, 0.6187, 0.4173], ["In", 0.002, 0.2523, 0.3752], ["In", 0.251, 0.0009, 0.3751], ["In", 0.0053, 0.7574, 0.3739], ["In", 0.2593, 0.505, 0.3749], ["In", 0.504, 0.2522, 0.3774], ["In", 0.747, 0.9985, 0.3793], ["In", 0.5095, 0.7579, 0.3755], ["In", 0.7528, 0.5007, 0.3741], ["P", 0.125, 0.125, 0.3276], ["P", 0.375, 0.375, 0.3276], ["P", 0.125, 0.625, 0.3276], ["P", 0.375, 0.875, 0.3276], ["P", 0.625, 0.125, 0.3276], ["P", 0.875, 0.375, 0.3276], ["P", 0.625, 0.625, 0.3276], ["P", 0.875, 0.875, 0.3276], ["In", 0.0, 0.0, 0.2808], ["In", 0.25, 0.25, 0.2808], ["In", 0.0, 0.5, 0.2808], ["In", 0.25, 0.75, 0.2808], ["In", 0.5, 0.0, 0.2808], ["In", 0.75, 0.25, 0.2808], ["In", 0.5, 0.5, 0.2808], ["In", 0.75, 0.75, 0.2808], ["P", 0.125, 0.375, 0.234], ["P", 0.375, 0.125, 0.234], ["P", 0.125, 0.875, 0.234], ["P", 0.375, 0.625, 0.234], ["P", 0.625, 0.375, 0.234], ["P", 0.875, 0.125, 0.234], ["P", 0.625, 0.875, 0.234], ["P", 0.875, 0.625, 0.234], ["In", 0.0, 0.25, 0.1872], ["In", 0.25, 0.0, 0.1872], ["In", 0.0, 0.75, 0.1872], ["In", 0.25, 0.5, 0.1872], ["In", 0.5, 0.25, 0.1872], ["In", 0.75, 0.0, 0.1872], ["In", 0.5, 0.75, 0.1872], ["In", 0.75, 0.5, 0.1872], ["P", 0.125, 0.125, 0.1404], ["P", 0.375, 0.375, 0.1404], ["P", 0.125, 0.625, 0.1404], ["P", 0.375, 0.875, 0.1404], ["P", 0.625, 0.125, 0.1404], ["P", 0.875, 0.375, 0.1404], ["P", 0.625, 0.625, 0.1404], ["P", 0.875, 0.875, 0.1404], ["In", 0.9963, 0.0024, 0.093], ["In", 0.2513, 0.2491, 0.0925], ["In", 0.0057, 0.4922, 0.0938], ["In", 0.2465, 0.7537, 0.094], ["In", 0.4967, 0.0055, 0.0927], ["In", 0.7615, 0.2417, 0.091], ["In", 0.5069, 0.4961, 0.0925], ["In", 0.7458, 0.7535, 0.0919], ["P", 0.1208, 0.3619, 0.0424], ["P", 0.3771, 0.1325, 0.0429], ["P", 0.1246, 0.8791, 0.0462], ["P", 0.3692, 0.6196, 0.0491], ["P", 0.6456, 0.3803, 0.0427], ["P", 0.8661, 0.1049, 0.0421], ["P", 0.6136, 0.8773, 0.0451], ["P", 0.8825, 0.6237, 0.0504], ["In", 0.0175, 0.2051, 0.998], ["In", 0.2585, 0.9916, 0.9974], ["In", 0.9908, 0.7535, 0.0018], ["In", 0.221, 0.5203, 0.0044], ["In", 0.515, 0.2605, 0.9997], ["In", 0.6902, 0.9917, 0.9821], ["In", 0.4892, 0.7401, 0.0011], ["In", 0.7711, 0.5158, 0.9951], ["O", 0.7022, 0.6945, 0.871], ["O", 0.5222, 0.7208, 0.6647], ["Zr", 0.7029, 0.1852, 0.8281], ["Zr", 0.0025, 0.7857, 0.5414], ["Zr", 0.4372, 0.366, 0.6311], ["O", 0.7575, 0.322, 0.5374], ["O", 0.6765, 0.9287, 0.6766], ["Zr", 0.079, 0.517, 0.6107], ["O", 0.083, 0.3951, 0.8021], ["Zr", 0.1367, 0.2562, 0.6665], ["Zr", 0.6414, 0.7209, 0.8089], ["O", 0.8465, 0.8075, 0.9614], ["O", 0.7228, 0.4959, 0.5995], ["O", 0.7145, 0.1463, 0.7148], ["Zr", 0.4453, 0.8362, 0.9088], ["O", 0.6503, 0.6441, 0.9912], ["O", 0.9528, 0.5794, 0.6564], ["O", 0.9152, 0.1141, 0.7652], ["O", 0.0825, 0.8313, 0.9401], ["Zr", 0.5066, 0.173, 0.9067], ["O", 0.0281, 0.7599, 0.7186], ["Zr", 0.7856, 0.4505, 0.7786], ["Zr", 0.943, 0.915, 0.9204], ["O", 0.249, 0.1339, 0.694], ["O", 0.5275, 0.1678, 0.8436], ["O", 0.301, 0.7354, 0.8831], ["Zr", 0.5512, 0.6157, 0.7219], ["O", 0.8297, 0.7302, 0.8017], ["Zr", 0.4978, 0.8953, 0.6662], ["O", 0.6795, 0.3142, 0.7857], ["O", 0.8417, 0.7822, 0.6689], ["O", 0.4912, 0.9962, 0.8873], ["O", 0.044, 0.676, 0.5904], ["O", 0.1409, 0.1063, 0.7781], ["O", 0.1742, 0.3304, 0.7282], ["O", 0.463, 0.1906, 0.7304], ["O", 0.0912, 0.4784, 0.5463], ["O", 0.923, 0.4367, 0.5933], ["O", 0.5696, 0.3144, 0.6609], ["O", 0.3608, 0.8709, 0.9642], ["O", 0.8957, 0.8487, 0.4954], ["Zr", 0.2038, 0.7392, 0.722], ["O", 0.1424, 0.0996, 0.9648], ["Zr", 0.0043, 0.757, 0.6479], ["O", 0.7614, 0.3822, 0.7118], ["O", 0.6757, 0.7578, 0.738], ["O", 0.6254, 0.0805, 0.7853], ["Zr", 0.8641, 0.2288, 0.7101], ["O", 0.3391, 0.1576, 0.9143], ["O", 0.5764, 0.122, 0.9644], ["Zr", 0.0428, 0.4499, 0.7392], ["O", 0.4721, 0.5706, 0.8593], ["O", 0.1814, 0.9284, 0.7294], ["Zr", 0.5964, 0.2851, 0.7224], ["O", 0.3088, 0.379, 0.6715], ["O", 0.1696, 0.7838, 0.5256], ["O", 0.3826, 0.7653, 0.5927], ["O", 0.4871, 0.6846, 0.7765], ["Zr", 0.8612, 0.1724, 0.9048], ["O", 0.127, 0.34, 0.6095], ["O", 0.1021, 0.6303, 0.9786], ["O", 0.8453, 0.4968, 0.8352], ["O", 0.959, 0.1839, 0.5703], ["O", 0.6932, 0.2139, 0.8927], ["Zr", 0.8592, 0.9072, 0.8154], ["O", 0.046, 0.6259, 0.883], ["O", 0.472, 0.537, 0.6218], ["O", 0.1681, 0.562, 0.7339], ["Zr", 0.8454, 0.7226, 0.7315], ["O", 0.9918, 0.3703, 0.6829], ["O", 0.8363, 0.0447, 0.6119], ["Zr", 0.0137, 0.9915, 0.7315], ["O", 0.3581, 0.0271, 0.7929], ["O", 0.3308, 0.3106, 0.784], ["Zr", 0.1993, 0.9411, 0.8022], ["Zr", 0.4915, 0.0841, 0.5877], ["O", 0.0428, 0.935, 0.6644], ["Zr", 0.1632, 0.6851, 0.92], ["Zr", 0.5098, 0.9934, 0.8222], ["Zr", 0.3684, 0.6698, 0.8237], ["O", 0.6952, 0.5773, 0.6766], ["O", 0.6682, 0.8899, 0.8037], ["O", 0.1412, 0.1165, 0.6252], ["Zr", 0.7549, 0.8902, 0.6222], ["O", 0.883, 0.2412, 0.8438], ["O", 0.3644, 0.6133, 0.7067], ["Zr", 0.7911, 0.2067, 0.5884], ["O", 0.2912, 0.5654, 0.9455], ["Zr", 0.696, 0.7188, 0.9364], ["Zr", 0.2381, 0.3799, 0.8298], ["Zr", 0.317, 0.4531, 0.733], ["Zr", 0.8758, 0.6284, 0.8693], ["O", 0.8144, 0.2778, 0.6443], ["Zr", 0.6244, 0.6245, 0.6206], ["O", 0.4848, 0.8144, 0.8418], ["O", 0.1467, 0.2326, 0.8534], ["O", 0.583, 0.9405, 0.6091], ["O", 0.6099, 0.867, 0.9408], ["O", 0.238, 0.3303, 0.523], ["Zr", 0.3097, 0.1622, 0.7525], ["O", 0.9339, 0.3871, 0.5011], ["O", 0.2152, 0.9763, 0.8638], ["O", 0.4173, 0.2376, 0.5936], ["O", 0.816, 0.582, 0.9307], ["O", 0.3174, 0.8251, 0.6773], ["O", 0.9007, 0.5564, 0.7446], ["O", 0.2509, 0.7758, 0.787], ["O", 0.7045, 0.7479, 0.5926], ["Zr", 0.067, 0.3036, 0.5454], ["O", 0.5098, 0.9363, 0.7278], ["O", 0.8238, 0.0322, 0.9422], ["Zr", 0.3403, 0.6582, 0.6392], ["O", 0.0378, 0.969, 0.5394], ["O", 0.4972, 0.4475, 0.7299], ["Zr", 0.1821, 0.1132, 0.8979], ["O", 0.9311, 0.8542, 0.5972], ["O", 0.6426, 0.1417, 0.5733], ["O", 0.4918, 0.3471, 0.9392], ["O", 0.195, 0.5812, 0.4842], ["O", 0.5024, 0.6804, 0.9338], ["O", 0.9189, 0.627, 0.5194], ["O", 0.6673, 0.5675, 0.7731], ["O", 0.4316, 0.5037, 0.5215], ["O", 0.3914, 0.0137, 0.6383], ["Zr", 0.6735, 0.9663, 0.7383], ["O", 0.9201, 0.327, 0.7619], ["O", 0.009, 0.1441, 0.6933], ["Zr", 0.013, 0.0234, 0.5987], ["O", 0.1699, 0.6726, 0.6587], ["Zr", 0.0134, 0.2248, 0.804], ["O", 0.9324, 0.2689, 0.9467], ["O", 0.6957, 0.5798, 0.5047], ["O", 0.4114, 0.0091, 0.5393], ["O", 0.185, 0.9143, 0.6009], ["O", 0.0034, 0.0634, 0.8945], ["Zr", 0.2266, 0.9828, 0.6604], ["Zr", 0.8199, 0.4894, 0.5435], ["O", 0.2977, 0.5258, 0.7993], ["O", 0.9016, 0.8221, 0.8714], ["O", 0.2576, 0.5443, 0.5966], ["O", 0.027, 0.9214, 0.7972], ["Zr", 0.2995, 0.8681, 0.5555], ["O", 0.3708, 0.832, 0.4951], ["O", 0.0904, 0.1761, 0.498], ["Zr", 0.27, 0.4966, 0.5333], ["Zr", 0.8271, 0.4573, 0.6541], ["Zr", 0.4259, 0.5005, 0.9133], ["O", 0.8522, 0.9063, 0.7456], ["O", 0.7961, 0.0398, 0.8467], ["O", 0.3083, 0.4134, 0.8839]]}, "structure_after_r2scan": {"lattice_angstrom": [[11.81, 0.0, 0.0], [0.0, 11.81, 0.0], [0.0, 0.0, 31.547]], "sites_fractional": [["In", 0.9969, 0.0093, 0.4764], ["In", 0.2222, 0.2351, 0.4649], ["In", 0.0172, 0.5202, 0.4735], ["In", 0.2411, 0.7369, 0.4608], ["In", 0.4586, 0.9605, 0.4744], ["In", 0.7869, 0.2824, 0.4718], ["In", 0.5302, 0.5233, 0.4725], ["In", 0.7742, 0.7181, 0.4733], ["P", 0.1223, 0.3796, 0.4193], ["P", 0.3738, 0.1191, 0.427], ["P", 0.1182, 0.8828, 0.423], ["P", 0.3899, 0.6219, 0.4194], ["P", 0.6307, 0.3744, 0.4258], ["P", 0.8712, 0.1249, 0.4263], ["P", 0.6265, 0.865, 0.4323], ["P", 0.8865, 0.6159, 0.4173], ["In", 0.9988, 0.2494, 0.3757], ["In", 0.2488, 0.9989, 0.3752], ["In", 0.0016, 0.7542, 0.3742], ["In", 0.2545, 0.5005, 0.3751], ["In", 0.5012, 0.2494, 0.3773], ["In", 0.7431, 0.9951, 0.3794], ["In", 0.5062, 0.7551, 0.3758], ["In", 0.7493, 0.4975, 0.3743], ["P", 0.125, 0.125, 0.3276], ["P", 0.375, 0.375, 0.3276], ["P", 0.125, 0.625, 0.3276], ["P", 0.375, 0.875, 0.3276], ["P", 0.625, 0.125, 0.3276], ["P", 0.875, 0.375, 0.3276], ["P", 0.625, 0.625, 0.3276], ["P", 0.875, 0.875, 0.3276], ["In", 0.0, 0.0, 0.2808], ["In", 0.25, 0.25, 0.2808], ["In", 0.0, 0.5, 0.2808], ["In", 0.25, 0.75, 0.2808], ["In", 0.5, 0.0, 0.2808], ["In", 0.75, 0.25, 0.2808], ["In", 0.5, 0.5, 0.2808], ["In", 0.75, 0.75, 0.2808], ["P", 0.125, 0.375, 0.234], ["P", 0.375, 0.125, 0.234], ["P", 0.125, 0.875, 0.234], ["P", 0.375, 0.625, 0.234], ["P", 0.625, 0.375, 0.234], ["P", 0.875, 0.125, 0.234], ["P", 0.625, 0.875, 0.234], ["P", 0.875, 0.625, 0.234], ["In", 0.0, 0.25, 0.1872], ["In", 0.25, 0.0, 0.1872], ["In", 0.0, 0.75, 0.1872], ["In", 0.25, 0.5, 0.1872], ["In", 0.5, 0.25, 0.1872], ["In", 0.75, 0.0, 0.1872], ["In", 0.5, 0.75, 0.1872], ["In", 0.75, 0.5, 0.1872], ["P", 0.125, 0.125, 0.1404], ["P", 0.375, 0.375, 0.1404], ["P", 0.125, 0.625, 0.1404], ["P", 0.375, 0.875, 0.1404], ["P", 0.625, 0.125, 0.1404], ["P", 0.875, 0.375, 0.1404], ["P", 0.625, 0.625, 0.1404], ["P", 0.875, 0.875, 0.1404], ["In", 0.9938, 0.005, 0.0928], ["In", 0.2478, 0.2515, 0.0922], ["In", 0.0026, 0.4947, 0.0935], ["In", 0.2445, 0.7557, 0.0939], ["In", 0.4936, 0.008, 0.0922], ["In", 0.7589, 0.2432, 0.0905], ["In", 0.5054, 0.4969, 0.0923], ["In", 0.7427, 0.7561, 0.0918], ["P", 0.1144, 0.3628, 0.0416], ["P", 0.3718, 0.1345, 0.0419], ["P", 0.121, 0.8808, 0.0457], ["P", 0.3634, 0.6179, 0.0489], ["P", 0.6429, 0.3824, 0.0411], ["P", 0.8595, 0.103, 0.0415], ["P", 0.6076, 0.8775, 0.0441], ["P", 0.8772, 0.626, 0.0498], ["In", 0.0077, 0.2066, 0.997], ["In", 0.2496, 0.9966, 0.996], ["In", 0.9825, 0.7591, 0.0012], ["In", 0.2107, 0.5244, 0.0038], ["In", 0.5067, 0.2656, 0.9983], ["In", 0.6761, 0.9928, 0.9804], ["In", 0.4861, 0.7341, 0.0008], ["In", 0.7684, 0.5193, 0.9934], ["O", 0.6898, 0.6959, 0.8699], ["O", 0.5055, 0.7182, 0.6638], ["Zr", 0.6876, 0.1826, 0.8271], ["Zr", 0.9894, 0.7823, 0.5408], ["Zr", 0.4199, 0.3634, 0.6319], ["O", 0.7434, 0.318, 0.5362], ["O", 0.6592, 0.9269, 0.6758], ["Zr", 0.0618, 0.5125, 0.6098], ["O", 0.0658, 0.3965, 0.8013], ["Zr", 0.119, 0.253, 0.6656], ["Zr", 0.6254, 0.7209, 0.8084], ["O", 0.8346, 0.811, 0.9604], ["O", 0.7059, 0.4936, 0.5985], ["O", 0.6964, 0.1445, 0.7137], ["Zr", 0.433, 0.8381, 0.9082], ["O", 0.6449, 0.6446, 0.9896], ["O", 0.9344, 0.578, 0.6543], ["O", 0.8965, 0.1136, 0.7647], ["O", 0.0693, 0.8351, 0.9395], ["Zr", 0.492, 0.1737, 0.9056], ["O", 0.0106, 0.7547, 0.7175], ["Zr", 0.7699, 0.4495, 0.778], ["Zr", 0.9295, 0.9176, 0.9194], ["O", 0.2297, 0.1308, 0.6931], ["O", 0.5125, 0.1679, 0.8423], ["O", 0.2882, 0.7356, 0.8821], ["Zr", 0.535, 0.6155, 0.7217], ["O", 0.8149, 0.7303, 0.8004], ["Zr", 0.4804, 0.8927, 0.6656], ["O", 0.6645, 0.313, 0.7849], ["O", 0.8244, 0.7795, 0.6682], ["O", 0.474, 0.9979, 0.8858], ["O", 0.0319, 0.6728, 0.5898], ["O", 0.1212, 0.1037, 0.7764], ["O", 0.1583, 0.323, 0.7288], ["O", 0.4385, 0.1954, 0.7292], ["O", 0.0773, 0.4732, 0.545], ["O", 0.9068, 0.4343, 0.5924], ["O", 0.5529, 0.309, 0.6609], ["O", 0.345, 0.8787, 0.9604], ["O", 0.8885, 0.8423, 0.4927], ["Zr", 0.1871, 0.7363, 0.7214], ["O", 0.1319, 0.103, 0.9633], ["Zr", 0.9874, 0.7527, 0.6471], ["O", 0.7442, 0.3798, 0.7108], ["O", 0.6592, 0.7567, 0.7373], ["O", 0.6068, 0.0813, 0.7835], ["Zr", 0.845, 0.2269, 0.7093], ["O", 0.3239, 0.1635, 0.9114], ["O", 0.563, 0.1244, 0.963], ["Zr", 0.027, 0.4476, 0.7385], ["O", 0.4591, 0.5728, 0.8579], ["O", 0.1627, 0.9251, 0.7284], ["Zr", 0.5775, 0.282, 0.7227], ["O", 0.2902, 0.3793, 0.6716], ["O", 0.156, 0.784, 0.524], ["O", 0.3635, 0.7604, 0.5919], ["O", 0.4717, 0.6843, 0.776], ["Zr", 0.8466, 0.1765, 0.9046], ["O", 0.1105, 0.3351, 0.6082], ["O", 0.0899, 0.6322, 0.9778], ["O", 0.8331, 0.499, 0.8336], ["O", 0.9426, 0.18, 0.5687], ["O", 0.6787, 0.2154, 0.8913], ["Zr", 0.8428, 0.9068, 0.8143], ["O", 0.0353, 0.6301, 0.8816], ["O", 0.4554, 0.5331, 0.6214], ["O", 0.1529, 0.5579, 0.7327], ["Zr", 0.8293, 0.7206, 0.7307], ["O", 0.9789, 0.371, 0.6814], ["O", 0.8184, 0.0412, 0.6105], ["Zr", 0.9957, 0.9911, 0.7306], ["O", 0.3384, 0.0299, 0.7915], ["O", 0.3125, 0.3132, 0.785], ["Zr", 0.1824, 0.9396, 0.8008], ["Zr", 0.4742, 0.0833, 0.588], ["O", 0.0256, 0.9325, 0.6637], ["Zr", 0.1513, 0.6888, 0.9198], ["Zr", 0.4907, 0.9947, 0.8205], ["Zr", 0.3521, 0.6711, 0.8232], ["O", 0.6786, 0.5746, 0.6756], ["O", 0.6528, 0.8902, 0.8026], ["O", 0.123, 0.1137, 0.6244], ["Zr", 0.7379, 0.8867, 0.6218], ["O", 0.8672, 0.2417, 0.8429], ["O", 0.3488, 0.6117, 0.7062], ["Zr", 0.7748, 0.2039, 0.5879], ["O", 0.2814, 0.5735, 0.9458], ["Zr", 0.6862, 0.7219, 0.9349], ["Zr", 0.2196, 0.3838, 0.8305], ["Zr", 0.3017, 0.4512, 0.7334], ["Zr", 0.8652, 0.6302, 0.8678], ["O", 0.7994, 0.2757, 0.6437], ["Zr", 0.6073, 0.6215, 0.62], ["O", 0.4685, 0.8166, 0.8403], ["O", 0.1313, 0.2331, 0.8516], ["O", 0.5649, 0.9385, 0.6087], ["O", 0.5983, 0.8693, 0.9389], ["O", 0.2262, 0.327, 0.5226], ["Zr", 0.2855, 0.1671, 0.7521], ["O", 0.9214, 0.3815, 0.5002], ["O", 0.1972, 0.9772, 0.8622], ["O", 0.3978, 0.236, 0.5942], ["O", 0.8078, 0.585, 0.9286], ["O", 0.3002, 0.8225, 0.6764], ["O", 0.8844, 0.5534, 0.7426], ["O", 0.2339, 0.7745, 0.7859], ["O", 0.686, 0.7455, 0.5917], ["Zr", 0.0539, 0.2977, 0.5444], ["O", 0.4927, 0.9345, 0.7272], ["O", 0.8096, 0.0352, 0.9409], ["Zr", 0.323, 0.6544, 0.6389], ["O", 0.02, 0.9652, 0.539], ["O", 0.4813, 0.4464, 0.729], ["Zr", 0.1675, 0.1144, 0.8966], ["O", 0.9142, 0.8496, 0.5964], ["O", 0.6248, 0.1419, 0.5732], ["O", 0.478, 0.3504, 0.9375], ["O", 0.1861, 0.5785, 0.4841], ["O", 0.492, 0.6813, 0.9333], ["O", 0.9039, 0.6229, 0.5198], ["O", 0.6524, 0.5672, 0.7726], ["O", 0.4187, 0.4992, 0.5204], ["O", 0.3737, 0.011, 0.638], ["Zr", 0.6562, 0.9644, 0.7374], ["O", 0.9041, 0.3257, 0.7606], ["O", 0.989, 0.1423, 0.6919], ["Zr", 0.9957, 0.02, 0.5981], ["O", 0.1535, 0.6705, 0.6584], ["Zr", 0.9967, 0.2249, 0.8033], ["O", 0.9182, 0.2724, 0.9466], ["O", 0.6836, 0.5753, 0.5027], ["O", 0.3964, 0.0074, 0.5391], ["O", 0.1679, 0.9124, 0.6], ["O", 0.9883, 0.0674, 0.894], ["Zr", 0.2087, 0.9796, 0.66], ["Zr", 0.8034, 0.485, 0.5428], ["O", 0.2815, 0.5273, 0.7988], ["O", 0.8873, 0.8247, 0.8702], ["O", 0.2414, 0.5389, 0.5967], ["O", 0.0099, 0.9199, 0.7957], ["Zr", 0.2839, 0.8667, 0.5551], ["O", 0.3595, 0.8293, 0.4951], ["O", 0.0823, 0.1698, 0.4974], ["Zr", 0.258, 0.4927, 0.5335], ["Zr", 0.81, 0.4556, 0.6536], ["Zr", 0.4129, 0.5052, 0.9126], ["O", 0.8356, 0.9058, 0.744], ["O", 0.7803, 0.0392, 0.8458], ["O", 0.2889, 0.424, 0.8841]]}, "definitions": "The barrier for holes is the channel's valence edge less the insulator's, and that for electrons is the insulator's conduction edge less the channel's. By our own rule, the glass's valence edge passes over one filled level for every 20 anions, which in oxides usually puts it 0.2 to 0.7 eV under the highest, and with nitrogen can put it further. Its conduction edge passes over up to as many empty levels that are spread over fewer than ten atoms.", "run_times": ["r²SCAN and HSE06 on the channel's crystal in our DFT code (8 atoms): 28 s on 16 vCPUs (AMD EPYC).", "melt, quench and vibrations of the glass with PET-MAD, 6 runs (99 atoms): 888 to 1,535 s each on 4 vCPUs (AMD EPYC, Intel Xeon).", "r²SCAN relaxation of the glass in our DFT code, 6 runs (99 atoms): 70 to 394 s each on 16 vCPUs (AMD EPYC, Intel Xeon).", "levels of the glass in our DFT code, once with HSE06 and twice with dielectric-dependent PBE0, 6 runs (99 atoms): 195 to 486 s each on 16 vCPUs (AMD EPYC, Intel Xeon).", "melt and quench of the insulator on the channel with PET-MAD, 10 runs (238 atoms): 1,164 to 1,743 s each on 16 vCPUs (AMD EPYC).", "r²SCAN relaxation of the stack in our DFT code, 10 runs (238 atoms): 223 to 431 s each on 16 vCPUs (AMD EPYC, Intel Xeon)."]}